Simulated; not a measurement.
{"formula": "Rh2O3", "space_group": "Pbcn", "property": "point defect", "of": {"defect": "C on O's site", "site": ["O", "4c", 0, 0.5511, 0.25]}, "method": {"name": "HSE06 supercell at one k-point, with the atoms held where r²SCAN left them after a search in PBEsol, and corrected for its size", "program": "VASP 6.6.1, with our DFT code for the band gap and the permittivities, and pydefect 0.10.1 for the correction"}, "notes": ["Only the nearest neighbours are listed, so longer bonds may be left out.", "In such a compound of Rh, HSE06's gap may be too wide as well as too narrow, and the levels' depths err with it.", "The remaining notes are on the crystal's structure and ground state.", "The measured crystal that matches it was made under high pressure, and may be only metastable at normal pressure."], "caution": "Some of these results are doubtful; see the notes after them.", "structure": {"cell": {"a": 7.265, "b": 5.183, "c": 5.389}, "sites": [["Rh", "8d", 0.1063, 0.2497, 0.0308], ["O", "4c", 0, 0.5511, 0.25], ["O", "8d", 0.1512, 0.1062, 0.3872]], "relaxed_in": "r²SCAN", "starting_structure": "a measured one from the Crystallography Open Database"}, "values": {"host_band_gap_eV": 2.54, "stable_charges": [0, -1, -2], "further_charges_may_be_stable": true, "transition_levels": [{"charges": "0/-1", "above_valence_band_eV": 1.11, "below_conduction_band_eV": 1.43}, {"charges": "-1/-2", "above_valence_band_eV": 1.45, "below_conduction_band_eV": 1.09}]}, "ground_state": {"method": "r²SCAN", "program": "our DFT code", "energy_above_hull_meV_per_atom": 0, "magnetic_order": "none"}, "notes_on_the_results": {"notes": ["Charges from 0 to −2 were calculated, in a supercell of 80 atoms whose images lie 10.4 Å apart. There, at one mean-value k-point, away from Γ, VASP relaxed ten defect structures with PBEsol, and then, with r²SCAN, the best at each charge that the defect held. A relaxation stops, often at its first step in the second functional, once it is predicted to gain under 4 meV more in the first or 8 meV in the second, and that gain is counted. One that runs out of steps may have up to 50 meV left. The size correction (after Kumagai and Oba) uses a static permittivity of 15.7 to 18.1 by axis. Of two sites it is on the one that is lowest at a charge of −2, by 0.01 eV in PBEsol. Its other charges were started only there, and on another site its levels may differ.", "VASP then ran HSE06 on three of the defect's structures and on the perfect cell, with the atoms held. Those are the states that were stable in r²SCAN or might become so, and the hybrid hasn't tested any other charge. The valence-band top is the perfect cell's highest level, moved by r²SCAN's step from its k-point to the true top, and the gap of 2.5 eV is HSE06's by our DFT code.", "As the Fermi level rises through the gap, the defect's charge goes from 0 to −1, then −2. (0/−1) lies 1.11 eV above the valence-band top and 1.43 eV below the conduction-band bottom. (−1/−2) lies 1.45 eV above the valence-band top and 1.09 eV below the conduction-band bottom. No positive state was found to be stable in the gap.", "Counting from the valence-band top, the study from r²SCAN's energies, in the same gap, has (0/−1) at 1.47 eV; (−1/−2) at 1.66 eV.", "At a charge of −2, it has 4 Rh at 1.92 to 2.01 Å, where O had 4 Rh at 1.99 to 2.11 Å. At a charge of −1, with one unpaired electron and 62% of the atoms' spin on two Rh, it has 4 Rh at 1.89 to 2.13 Å, where O had 4 Rh at 1.99 to 2.11 Å. At a charge of 0, it has 3 Rh at 1.85 to 1.93 Å, where O had 4 Rh at 1.99 to 2.11 Å (of which 1 Rh is now 2.35 Å away), and lies 0.3 Å off the site.", "At a charge of 0, HSE06 leaves a force of 0.9 eV/Å, net of any in the perfect cell, on an atom, so that state might gain up to some tenths of an eV by relaxing.", "No run was made at a positive charge, since the search stops where PBEsol shows no level of the defect's own for more holes, so such a state isn't ruled out.", "The remaining notes are on the crystal's structure and ground state.", "In our tests on compounds of Rh, Ir, Pd, Pt or Au with oxygen or a halogen, so narrow a gap in r²SCAN was typically 45 to 65% narrower than HSE06's, which may itself be too wide."], "on_the_method": {"known_error": "Only two deep acceptors' levels were checked, which were 0.06 and 0.13 eV deeper than measured."}}, "run_times": {"this_property": ["Our DFT code, r²SCAN single point (20 atoms, 54 k-points): 7 s on 4 vCPUs (AMD EPYC).", "Our DFT code, HSE06 single point with band energies (20 atoms, 90 k-points, bands at 4 k-points): 3.0 min on 16 vCPUs (AMD EPYC).", "Our DFT code, r²SCAN single point with band energies (20 atoms, 96 k-points, bands at 4 k-points): 13 s on 4 vCPUs (AMD EPYC).", "Our DFT code, r²SCAN DFPT Γ-point phonons, permittivity and Born charges with their ground state (20 atoms, 120 k-points, further k-points of its own for the field's response): 73 s on 16 vCPUs (AMD EPYC).", "pydefect, finite-size charge corrections, 11 runs: 2 to 3 s each on 4 vCPUs (AMD EPYC), summing to 24 s.", "Its runs, timed or not, include those on the perfect crystal, and the semilocal search for the defect's structures."]}}